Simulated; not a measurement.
{"formula": "Ba2Zr3S8", "space_group": "C2/m", "property": "lattice thermal conductivity", "of": {"temperature_K": 300}, "method": {"name": "the phonons' Boltzmann equation with three-phonon, four-phonon and isotope scattering, and wave-like tunnelling between branches, on forces from r²SCAN+rVV10", "program": "The DFT code, phono3py 4.13 and FourPhonon 1.3, with our own scripts for the force constants", "known_error": "In our test of r²SCAN near 300 K on 44 crystals that are bonded in three dimensions, it lay typically 13% above single crystals' measured values and 50% above polycrystals', and one in ten was off by a factor of 2."}, "notes": ["The crystal is taken as perfectly ordered, and any mixing of its elements on one kind of site, as in a solid solution, would usually lower the conductivity, and greatly if their masses differ widely.", "The conductivity is a mean over directions, for the perfect lattice as it is at 0 K, whether or not that survives to this temperature.", "The force constants were fitted to the forces in 108 randomly displaced supercells, with Born charges found by perturbation theory with r²SCAN.", "The strongest bonds set the cubic forces' share, which says little of a loosely held atom.", "The carriers' medians are weighted by the heat that each mode carries, and that of the free path needn't be the product of the other two. These medians follow whichever modes still carry the heat, so more scattering can raise them.", "Branches are counted from the lowest at each wavevector.", "The phonons' mesh has 630 wavevectors, and a listed mode's share of the heat is that of all its equivalent wavevectors together. The modes nearest Γ also stand for the longer waves that the mesh misses, so their shares, and those of the lowest frequencies, depend on the mesh.", "Tunnelling between branches is in the conductivity, and is left out of the shares of the heat and of the medians.", "An element's sites are numbered in the order in which the structure lists them.", "Wavevectors q are in the reciprocal axes of the conventional cell.", "The remaining notes are on the crystal's structure and ground state.", "The gap in r²SCAN+rVV10 is typically 20 to 30% too narrow, by our tests."], "structure": {"cell": {"a": 14.863, "b": 7.653, "c": 6.583, "beta": 108.23}, "sites": [["Ba", "4i", 0.2637, 0, 0.8281], ["Zr", "2a", 0, 0, 0], ["Zr", "4h", 0, 0.2618, 0.5], ["S", "4i", 0.0994, 0, 0.3977], ["S", "4i", 0.39, 0, 0.5337], ["S", "8j", 0.1001, 0.2308, 0.8928]], "relaxed_in": "r²SCAN+rVV10", "starting_structure": "a calculated one from the Alexandria database"}, "values": {"conductivity_W_per_m_K": 2.5, "conductivity_by_axis_W_per_m_K": {"a": 2.1, "b": 2.1, "c": 3.1}, "isotopically_pure_conductivity_W_per_m_K": 2.5, "conductivity_in_100_nm_grains_W_per_m_K": 1.6, "conductivity_by_axis_within_one_100_nm_grain_W_per_m_K": {"a": 1.4, "b": 1.5, "c": 2.0}, "frequency_below_which_heat_is_carried_in_100_nm_grains_cm-1": {"50%": 42, "90%": 142}, "percent_of_heat_by_the_lowest_three_branches_in_100_nm_grains": 68, "lattice_thermal_diffusivity_mm2_per_s": 1.8, "isochoric_heat_capacity_MJ_per_m3_K": 1.39, "heat_carriers": {"median_free_path_nm": 45, "median_speed_km_per_s": 2.3, "median_lifetime_ps": 17, "percent_of_heat_capacity_that_carries_half_the_heat": 0.58}, "frequency_below_which_heat_is_carried_cm-1": {"50%": 33, "90%": 106}, "percent_of_heat_by_frequency_cm-1": {"0 to 20": 23, "20 to 40": 39, "40 to 60": 18, "60 to 80": 6, "80 to 100": 4, "100 to 120": 3, "120 to 140": 1, "140 to 160": 1, "160 to 180": 1, "over 180": 4}, "percent_of_heat_by_branch": {"1": 27, "2": 29, "3": 23, "4": 3, "5": 1, "6": 1, "7 to 39": 16}, "modes_that_carry_the_most_heat": [{"branch": 3, "at": "q = (1/5, 0, −1/9)", "equivalent_wavevectors": 2, "frequency_cm-1": 30, "speed_km_per_s": 4.7, "lifetime_ps": 44, "percent_of_heat": 2.8}, {"branch": 3, "at": "q = (1/5, 0, 0)", "equivalent_wavevectors": 2, "frequency_cm-1": 22, "speed_km_per_s": 4.5, "lifetime_ps": 56, "percent_of_heat": 2.6}, {"branch": 1, "at": "q = (0, 0, 1/9)", "equivalent_wavevectors": 2, "frequency_cm-1": 15, "speed_km_per_s": 2.5, "lifetime_ps": 140, "percent_of_heat": 2.6}, {"branch": 1, "at": "q = (1/5, 0, 0)", "equivalent_wavevectors": 2, "frequency_cm-1": 6, "speed_km_per_s": 2.7, "lifetime_ps": 130, "percent_of_heat": 2.2}, {"branch": 1, "at": "q = (1/5, 0, −1/9)", "equivalent_wavevectors": 2, "frequency_cm-1": 9, "speed_km_per_s": 2.7, "lifetime_ps": 100, "percent_of_heat": 2.2}, {"branch": 1, "at": "q = (1/5, 1/7, 0)", "equivalent_wavevectors": 4, "frequency_cm-1": 17, "speed_km_per_s": 2.9, "lifetime_ps": 46, "percent_of_heat": 2.1}, {"branch": 3, "at": "q = (0, 1/7, 0)", "equivalent_wavevectors": 2, "frequency_cm-1": 28, "speed_km_per_s": 4.1, "lifetime_ps": 36, "percent_of_heat": 2.1}, {"branch": 3, "at": "q = (1/5, 1/7, 0)", "equivalent_wavevectors": 4, "frequency_cm-1": 33, "speed_km_per_s": 4.3, "lifetime_ps": 20, "percent_of_heat": 2.0}], "heat_capacity_weighted_anharmonic_linewidth_percent_of_frequency": 2.8, "cubic_forces_at_classical_thermal_displacements_percent_of_harmonic": 19, "four_phonon_percent_of_heat_carrying_phonons_scattering": 6, "tunnelling_percent_of_conductivity": 8}, "ground_state": {"method": "r²SCAN+rVV10", "program": "dft", "energy_above_hull_meV_per_atom": 52, "magnetic_order": "none"}, "notes_on_the_results": {"notes": ["The conductivity would be 6% higher without four-phonon scattering, and 1% lower in the relaxation-time approximation.", "Our own correction for the longest sound waves, which phono3py's mesh samples poorly, gives 14% of the conductivity.", "The grains' walls are taken to scatter every phonon. The conductivity in grains includes 0.20 W/(m K) of tunnelling, which was calculated again with the walls' scattering added to the modes' widths. The values by axis within one grain include tunnelling.", "Tunnelling isn't calculated again for the mean values without four-phonon scattering and with one isotope of each element, but is held at 0.20 W/(m K).", "By the fitted force constants, the lowest optical mode at Γ is 66 cm⁻¹, moving the atoms mostly along b, with 48% of its kinetic energy on Ba, 34% on Zr (34% on Zr2) and 18% on S; and the lowest mode of the waves that double the cell, at q = (1/2, 1/2, 1/2), is 20 cm⁻¹, with 37% of its kinetic energy on S (19% on S3 and 17% on S2), 33% on Zr (17% on Zr1 and 15% on Zr2) and 30% on Ba. Under 40 cm⁻¹ the fit can be off by tens of cm⁻¹, and can hide a weak instability. A mode can be low because its atoms are heavy, so these shares needn't show which atom is held most loosely.", "A separate calculation of its harmonic spectrum, by frozen waves, found no imaginary mode at its own wavevectors."]}, "run_times": {"this_property": ["Drawing of randomly displaced supercells: 2 s on 4 vCPUs (AMD EPYC).", "r²SCAN+rVV10 single point, 112 runs: from 6 s (39 atoms, 6 k-points) to 25 s (65 atoms, 9 k-points) on 16 vCPUs (AMD EPYC), summing to 23 min.", "r²SCAN DFPT permittivity and Born charges with their ground state (13 atoms, 48 k-points, further k-points of its own for the field's response): 30 s on 16 vCPUs (AMD EPYC).", "phono3py and FourPhonon, phonon Boltzmann transport with three-phonon scattering and randomly sampled four-phonon processes, after a fit of force constants to given forces (13 atoms, 630 three-phonon q-points): 7.1 min on 16 vCPUs (AMD EPYC).", "Together these used 8.0 vCPU-hours."]}}